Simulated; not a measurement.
{"formula": "RhIn2", "space_group": "P4/mmm", "property": "surface energy and work function", "of": {"face": "(1 1 0)", "terminations": ["Rh, with 2 In at 1.62 Å beneath it as cut", "2 In, with Rh at 1.62 Å beneath it as cut"]}, "method": {"name": "r²SCAN on a slab", "program": "dft", "known_error": "In our r²SCAN tests, work functions were 0.2 eV too low on average and up to 0.7 (37 faces of 16 crystals), and five elements' mean surface energies within 21% of measurement; compounds' are untested."}, "notes": ["The surface stress is rough: in our test on one face of a metal, it went from 0.8 to 1.9 N/m with the mesh and the thickness.", "The cut breaks 20.5 Rh–In (2.74 Å) and 10.2 In–In (3.24 Å) bonds per nm², for the two new faces together.", "The slab's two sides differ, so its energy and stress are their means, and any pair of numbers is in the order of the terminations.", "The slab is bare and stoichiometric. A learned potential (PET-OMat) chose its cut and starting positions, from which r²SCAN relaxed it, with its middle held. A reconstruction may have been missed, and no other thickness was tried."], "values": {"mean_surface_energy_J_per_m2": 1.2, "work_function_eV": [4.37, 3.89], "mean_tensile_surface_stress_averaged_over_directions_N_per_m": 0.1, "outer_atoms_move_out_from_slab_middle_A": [{"Rh": -0.26}, {"In": -0.06}]}, "structure": {"cell": {"a": 4.588, "c": 3.008}, "sites": [["Rh", "1a", 0, 0, 0], ["In", "2e", 0, 0.5, 0.5]], "relaxed_in": "r²SCAN", "starting_structure": "a calculated one, made by putting other elements into a structure from the Materials Project or the Crystallography Open Database and relaxing it with the learned potential PET-OMat", "slab": {"atoms": 15, "thickness_A": 16.2, "surface_cell": {"a": 3.01, "b": 6.49, "gamma": 90.0}}}, "ground_state": {"method": "r²SCAN", "program": "dft", "energy_above_hull_meV_per_atom": 17, "magnetic_order": "none"}, "notes_on_the_results": {"notes": ["Another cut of this face gives 1.1 J/m².", "The remaining notes are on the crystal's structure and ground state.", "The crystal's relaxation began in space group I4/mcm with 6 atoms in the primitive cell, and ended within 0.03 Å of the higher symmetry of space group P4/mmm."]}, "run_times": {"this_property": ["The learned potential PET-OMat, first guess at the structure, which DFT may not use (3 atoms): 6 s on 4 vCPUs (Intel Xeon).", "The learned potential PET-OMat, screening and relaxations of candidate slabs, 3 runs (at most 112 atoms): from 44 s (1 face) to 2.0 min (13 faces) on 16 vCPUs, summing to 3.5 min.", "r²SCAN relaxation in a fixed cell, 5 runs (cell with vacuum): from 14 s (15 atoms, 72 k-points, 4 steps) to 53 s (18 atoms, 48 k-points, 4 steps) on 16 vCPUs, summing to 2.5 min.", "r²SCAN single point, 5 runs (cell with vacuum): from 14 s (18 atoms, 100 k-points) to 60 s (15 atoms, 162 k-points) on 16 vCPUs, summing to 3.0 min.", "r²SCAN single point, 4 runs: from 31 s (3 atoms, 3,000 k-points) to 35 s (6 atoms, 1,620 k-points) on 4 vCPUs (Intel Xeon), summing to 2.2 min.", "Together these used 2.6 vCPU-hours.", "These runs were for 5 cuts of its faces together."]}}